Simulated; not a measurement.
{"formula": "GdMnO3", "space_group": "Pnma", "property": "relaxed structure and ground state", "method": {"name": "BEEF-vdW", "program": "VASP 6.6.1", "in_general": "The crystal is relaxed with density functional theory in VASP, a plane-wave PAW code, using BEEF-vdW, a nonlocal van der Waals functional that was trained on molecules, solids and surfaces, with spin. DFT starts from a learned potential's guess (PET-MAD or PET-OMat) where that lies near the starting structure, and from the starting structure too where the guess goes far. A few collinear magnetic orders are tried wherever a moment survives, and the relaxation keeps the starting symmetry unless such an order lowers it. All this is at 0 K, for perfectly ordered crystals, without zero-point energy, spin–orbit coupling or a Hubbard U. VASP gives the energies, forces and stresses, and our own optimiser moves the atoms and the cell, with the stress corrected for the finite cutoff."}, "values": {"volume_Å3_per_atom": 12.11, "density_g_per_cm3": 7.13, "formation_energy_eV_per_atom": -2.675, "band_gap_eV": 0.18, "least_direct_gap_eV": 0.18, "magnetic_order": "ferrimagnetic", "net_spin_moment_μB_per_formula_unit": 3.0, "largest_atomic_spin_moment_μB": 6.81}, "structure": {"cell": {"a": 5.968, "b": 7.503, "c": 5.411}, "sites": [["Gd", "4c", 0.081, 0.25, 0.4843], ["Mn", "4a", 0, 0, 0], ["O", "4c", 0.4645, 0.25, 0.6079], ["O", "8d", 0.1719, 0.5514, 0.7066]], "relaxed_in": "BEEF-vdW", "starting_structure": "a measured one from the Crystallography Open Database", "before_relaxation": {"space_group": "Pnma", "cell": {"a": 5.866, "b": 7.431, "c": 5.318}, "sites": [["Gd", "4c", 0.0807, 0.25, 0.4834], ["Mn", "4a", 0, 0, 0], ["O", "4c", 0.471, 0.25, 0.603], ["O", "8d", 0.1754, 0.5508, 0.7057]]}}, "measured": ["Measured at an unlisted temperature: a = 5.866 Å, b = 7.431 Å and c = 5.318 Å (Mori et al., Materials Letters 54, 238, 2002; COD 1531806). The relaxed volume is 4.5% larger. In the measured cell, the relaxed fractional coordinates put every atom within 0.05 Å of its measured place."], "notes_on_the_results": {"notes": ["Relaxed GdMnO₃: space group Pnma, 20 atoms in the primitive cell, 12.11 Å³ per atom, 7.13 g/cm³", "Neighbours: Gd has 8 O at 2.31 to 2.62 Å [1 more O at 3.28 Å]. Mn has 6 O (2 at 1.93, 2 at 1.98 and 2 at 2.29 Å) [MnO₆ octahedron, uneven bonds, angles 86 to 94°]. O1 has 2 Mn at 1.98 Å (143° apart) and 2 Gd at 2.31 and 2.38 Å. O2 has 2 Mn at 1.93 and 2.29 Å and 3 Gd (1 at 2.36, 1 at 2.58 and 1 at 2.62 Å). The shortest Gd–Mn distance is 3.13 Å, Mn–Mn 3.75 Å and Gd–Gd 3.88 Å.", "Formation energy: −2.675 eV per atom, from hcp Gd (space group P6_3/mmc, antiferromagnetic in BEEF-vdW, unlike the real metal), α-Mn (space group I-43m, taken as ferrimagnetic, unlike the real metal) and O₂ molecules.", "Magnetism: ferrimagnetic, with a net moment of 3.00 μB per formula unit (μ₀M = 0.577 T). Spins are opposed in all of the Gd–Mn pairs at 3.13 Å and in all at 3.26 Å. The pairs of Mn spins that O bridges at over 140° are Mn–O–Mn at 3.75 Å (143°) and 4.03 Å (145°). The moments within atomic spheres, whose radii are about 0.4 of each atom's shortest bond and so grow with it, are Gd 6.81, Mn −3.22, O2 −0.06 μB.", "This is the lowest state found from 37 collinear starts. On the structure relaxed from parallel spins, rougher runs with fewer k-points give the states these energies in meV per Gd or Mn atom, by the share of pairs that are opposed: this order (none of Mn–Mn at 3.75 Å, none at 4.03 Å, none of Gd–Gd at 3.88 Å, none at 3.92 Å and all of Gd–Mn at 3.13 Å), −24; none of Mn–Mn at 3.75 Å, none at 4.03 Å, half of Gd–Gd at 3.88 Å, half at 3.92 Å and 3/4 of Gd–Mn at 3.13 Å, −18.2; all of Mn–Mn at 3.75 Å, none at 4.03 Å, all of Gd–Gd at 3.88 Å, all at 3.92 Å and half of Gd–Mn at 3.13 Å, −17.5; all of Mn–Mn at 3.75 Å, all at 4.03 Å, all of Gd–Gd at 3.88 Å, all at 3.92 Å and half of Gd–Mn at 3.13 Å, −4.6; parallel, 0. With the full k-points, and relaxed only where that promised a gain, this state lies 24 meV per Gd or Mn atom below parallel spins. Relaxing this order promised next to no gain, so its structure is the one to which the parallel start relaxed. The list leaves out further states, from −17.2 up.", "Band gap (BEEF-vdW): 0.18 eV, direct, at a point near k = (0, 0, 0.19). Both edges belong to the minority spin. Here k is in the reciprocal axes of the conventional cell."]}, "run_times": {"this_calculation": ["VASP, BEEF-vdW single point, 44 runs (spin-polarised): from 2.5 min (20 atoms, 36 k-points, light settings) to 3.5 h (40 atoms, 48 k-points) on 32 vCPUs, summing to 18 h.", "The learned potential PET-OMat, finite-difference Hessian to precondition DFT's relaxation, 3 runs: from 10 s (20 atoms) to 17 s (40 atoms) on 4 vCPUs (AMD EPYC), summing to 43 s.", "VASP, BEEF-vdW relaxation, 3 runs (spin-polarised): from 41 min (20 atoms, 54 k-points, 4 steps) to 69 min (40 atoms, 3×3×3 k-mesh, 4 steps) on 32 vCPUs, summing to 2.8 h.", "VASP, BEEF-vdW single point with band energies (20 atoms, 96 k-points, bands at 154 k-points, spin-polarised): 75 min on 32 vCPUs (AMD EPYC).", "Together these used 709 vCPU-hours."]}}